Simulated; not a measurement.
{"series": "Capture at the (+5/+4) level of interstitial N, in several hosts", "what_changes": "the host", "about": "These values are gathered from the members' own records, and the series may have further members that aren't given here. A pair of members is compared in the methods that have both. The methods disagree on it if two put it in opposite orders, each by more than any stated margin, and it's otherwise too close to tell if one is within that margin. Signs are counted likewise. A percentage is null where the mean size is within the margin. Agreement between methods doesn't show that they're right.", "quantities": [{"quantity": "the level above the valence band, in eV", "methods_and_checks": ["DFT, in supercells of 120 to 224 sites, with the screened hybrid HSE06, r²SCAN with 1/ε∞ of exact exchange (DD-r²SCAN), the middle-range hybrid HISS and plain r²SCAN. Each has its own band edges and its own curves, along the line between the two charges' minima. A small v is a vacancy. HSE06's levels passed their lab check, missing 55 measured ones, mostly in Si, Ge and GaN, by 0.13 eV on average (10% of the gap), while HISS's and r²SCAN's failed it. HSE06's differences within a host missed by 0.14 eV, nearly their own mean size, its only three in oxides were about 0.4 eV too shallow, and no gate oxide or silicon nitride was checked."], "members": [{"member": "N_i in crystalline InGaZnO₄, with Ga and Zn ordered in rows", "note": "+4 is never the stable charge. Its own record has further notes. It's outside the gap in r²SCAN.", "HSE06": 0.27, "DD-r²SCAN": 0.7, "HISS": 0.75}, {"member": "N_i in monoclinic ZrO₂", "note": "+4 is never the stable charge. Its own record has further notes. It's outside the gap in r²SCAN.", "HSE06": 0.44, "DD-r²SCAN": 0.63, "HISS": 0.72, "r²SCAN": -0.29}], "agreement": {"margin": 0.03, "all methods": {"on_each_member's_sign": {"agree": 1, "disagree": 1}, "on_each_pair's_order": {"agree": 0, "disagree": 1}}, "DD-r²SCAN against HSE06": {"on_each_member's_sign": {"agree": 2, "disagree": 0}, "on_each_pair's_order": {"agree": 0, "disagree": 1}, "mean_difference": 0.31, "mean_absolute_difference_as_percent_of_the_mean_size": 87.3, "mean_absolute_difference_in_changes_between_members_as_percent_of_their_mean_size": 141.2}, "HISS against HSE06": {"on_each_member's_sign": {"agree": 2, "disagree": 0}, "on_each_pair's_order": {"agree": 0, "disagree": 0, "too_close_to_tell": 1}, "mean_difference": 0.38, "mean_absolute_difference_as_percent_of_the_mean_size": 107.0, "mean_absolute_difference_in_changes_between_members_as_percent_of_their_mean_size": 117.6}}}, {"quantity": "the mean of the two charges' relaxation energies, in eV", "methods_and_checks": ["DFT, in supercells of 120 to 224 sites, with the screened hybrid HSE06, r²SCAN with 1/ε∞ of exact exchange (DD-r²SCAN), the middle-range hybrid HISS and plain r²SCAN. Each has its own band edges and its own curves, along the line between the two charges' minima. A small v is a vacancy. These missed their lab check: 20 in HSE06, mostly in GaN, were too large by 0.17 eV on average (53% of their mean), as an offset and not a factor, though changes within a host were good to 28%."], "members": [{"member": "N_i in crystalline InGaZnO₄, with Ga and Zn ordered in rows", "note": "+4 is never the stable charge. Its own record has further notes.", "HSE06": 1.65, "DD-r²SCAN": 1.76, "HISS": 1.81}, {"member": "N_i in monoclinic ZrO₂", "note": "+4 is never the stable charge. Its own record has further notes. r²SCAN's rests on an extended curve.", "HSE06": 1.59, "DD-r²SCAN": 1.64, "HISS": 1.74, "r²SCAN": 1.43}], "agreement": {"margin": 0.03, "all methods": {"on_each_member's_sign": {"agree": 2, "disagree": 0}, "on_each_pair's_order": {"agree": 1, "disagree": 0}}, "DD-r²SCAN against HSE06": {"on_each_member's_sign": {"agree": 2, "disagree": 0}, "on_each_pair's_order": {"agree": 1, "disagree": 0}, "mean_difference": 0.08, "mean_absolute_difference_as_percent_of_the_mean_size": 4.9, "mean_absolute_difference_in_changes_between_members_as_percent_of_their_mean_size": 100.0}, "HISS against HSE06": {"on_each_member's_sign": {"agree": 2, "disagree": 0}, "on_each_pair's_order": {"agree": 1, "disagree": 0}, "mean_difference": 0.155, "mean_absolute_difference_as_percent_of_the_mean_size": 9.6, "mean_absolute_difference_in_changes_between_members_as_percent_of_their_mean_size": 16.7}}}, {"quantity": "the classical barrier to capturing a hole, in eV, where the level is in the gap and the curves give one under 2.5", "methods_and_checks": ["DFT, in supercells of 120 to 224 sites, with the screened hybrid HSE06, r²SCAN with 1/ε∞ of exact exchange (DD-r²SCAN), the middle-range hybrid HISS and plain r²SCAN. Each has its own band edges and its own curves, along the line between the two charges' minima. A small v is a vacancy. These missed their lab check: half of 16 in HSE06 were 0.12 to 2.3 eV where the measured activation energy is under 0.09, so a high one doesn't show that the real capture is slow."], "members": [{"member": "N_i in crystalline InGaZnO₄, with Ga and Zn ordered in rows", "note": "+4 is never the stable charge. Its own record has further notes."}, {"member": "N_i in monoclinic ZrO₂", "note": "+4 is never the stable charge. Its own record has further notes."}]}]}